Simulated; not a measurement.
{"material": "amorphous Si₇₅C₁₇O₈ at 2.451 g/cm³", "family": "covalent amorphous films", "design": {"base": "Si", "second": "C", "second_percent": 17, "third": "O", "third_percent": 8, "fourth": null, "fourth_percent": 0, "packing": 101}, "nominal_atomic_percent": {"C": 17.0, "O": 8.0, "Si": 75.0}, "method": "One cell of this glass, which learned potentials quenched from the melt and DFT then relaxed. One cell's values scatter about the glass's. Springs hindered gas molecules from forming while it was hot, and O from bonding to C or H. The density is an input. So fast a quench leaves far more dangling bonds than a real film has, and the composition may really crystallise or unmix. VASP then calculated the cells in r²SCAN+rVV10 at one k-point, without spin. A cell counts as relaxed if no force is over 0.15 eV/Å. A learned potential proposes how the ions follow a strain or a field, and directions in which it slides are pinned. That can leave one cell's modulus a fifth too high. The moduli are Voigt's averages, an upper bound. Neighbours are counted within 0.4 Å of the sum of their covalent radii but not across four-membered rings, and their means are over the atoms other than hydrogen. The mean bond length averages each kind of bond's median, and leaves out bonds to hydrogen. The formation energy is from the elements' crystals and molecules, whose runs had their own cutoff and k-meshes, with no correction. The electrons' responses are plain r²SCAN's. The spectrum is of independent electrons on a finer mesh, with the empty bands raised by HSE06's shift. The index is at 633 nm, from ε∞ in a finite field, with that spectrum's dispersion. A defect's absorption can pull a cell's index below √ε∞.", "check_against_measurements": {"summary": "Against measurements on deposited films, at their measured densities, this method's mean error, and its root-mean-square error in a change, were: Young's modulus 15% high and 31% (9 cases, and 4 with no value); index 31% high and 76% (10 cases, and 7 with no value); dielectric constant κ 4% low and 23% (13 cases, and 1 with no value). Over amorphous materials of all sorts, they were 1% high and 2% for 50 bond lengths, and 1% high and 13% for 53 coordination numbers. The index did no better than predicting no change. No formation energy or thermal conductivity was compared.", "properties": {"Young's modulus": {"bar": "missed, with an error in a change of 31%, against a bar of 22% and 143% for predicting no change", "least_change_taken_as_resolved": "37%"}, "dielectric constant κ": {"bar": "missed, with an error in a change of 23%, against a bar of 15% and 40% for predicting no change", "least_change_taken_as_resolved": "27%"}, "mean bond length": {"bar": "missed, with an error in a change of 2.7% among films, against a bar of 2% and 22% for predicting no change", "least_change_taken_as_resolved": "4%"}, "mean coordination number": {"bar": "missed, with an error in a change of 13% (15% among films), against a bar of 10% and 69% for predicting no change", "least_change_taken_as_resolved": "17%"}}, "failed": {"refractive index": "an error in a change of 76%, against a bar of 3.5% and 18% for predicting no change"}}, "doubts": ["Its gap in r²SCAN is under 0.25 eV on the spectrum's finer mesh, and defect levels often inflate such a cell's ε∞, which here is 14.1."], "atoms_in_the_cell": {"C": 17, "O": 8, "Si": 75}, "density_g_per_cm3": 2.451, "youngs_modulus_gpa": 146.606, "mean_coordination": 3.76, "mean_bond_length_angstrom": 2.155, "formation_energy_ev_per_atom": -0.109, "pressure_gpa": -3.192, "bulk_modulus_gpa": 82.019, "shear_modulus_gpa": 60.98, "electronic_dielectric_constant": 14.122, "hse06_gap_between_levels_at_gamma_ev": 0.461, "failures": [], "structure_from_the_learned_potential": {"cubic_cell_side_angstrom": 11.822, "positions_angstrom": {"C": [[6.783, 10.994, 3.865], [1.144, 3.621, 4.835], [8.961, 10.638, 2.22], [9.067, 9.239, 7.426], [9.699, 11.374, 5.243], [7.33, 8.424, 1.892], [7.644, 5.924, 3.642], [10.762, 6.113, 4.574], [8.775, 6.878, 9.51], [5.6, 8.134, 4.244], [7.846, 3.371, 5.397], [8.662, 8.597, 4.532], [8.432, 6.213, 6.575], [11.5, 8.921, 5.369], [8.326, 3.996, 8.604], [5.074, 5.814, 2.075], [11.191, 7.129, 7.6]], "O": [[7.537, 5.32, 0.818], [10.454, 4.059, 6.472], [1.555, 6.825, 5.728], [8.264, 3.53, 2.529], [10.398, 7.957, 2.331], [8.675, 1.322, 3.437], [10.373, 3.278, 3.99], [9.946, 5.48, 1.911]], "Si": [[9.716, 11.498, 0.734], [6.534, 2.172, 0.437], [2.389, 4.623, 3.675], [8.626, 11.565, 3.763], [6.934, 7.432, 9.889], [8.811, 1.897, 11.712], [0.535, 8.257, 8.606], [2.664, 7.345, 8.553], [2.998, 10.022, 5.312], [7.354, 10.02, 7.139], [11.184, 4.287, 4.991], [7.04, 10.377, 2.038], [3.494, 0.848, 1.272], [3.672, 7.61, 10.673], [7.684, 8.345, 0.077], [5.258, 2.029, 2.369], [4.05, 8.902, 3.487], [8.872, 6.725, 4.836], [9.329, 7.403, 7.787], [10.996, 6.458, 2.736], [3.504, 6.892, 2.177], [6.48, 11.37, 11.729], [0.22, 10.529, 8.779], [6.516, 5.934, 6.705], [3.687, 10.307, 1.588], [9.492, 5.047, 9.634], [8.574, 10.344, 10.895], [6.905, 9.369, 4.866], [0.387, 0.618, 7.374], [4.899, 7.309, 5.8], [2.263, 3.835, 6.404], [1.258, 5.583, 1.772], [4.646, 9.985, 10.944], [1.206, 1.802, 4.14], [6.405, 4.481, 8.566], [8.815, 2.842, 3.895], [10.539, 3.436, 11.177], [3.304, 0.55, 5.066], [2.634, 1.567, 7.097], [9.701, 10.397, 8.809], [5.937, 4.903, 0.552], [9.842, 0.894, 8.307], [8.832, 4.333, 6.789], [3.969, 8.822, 7.253], [5.759, 9.35, 8.772], [1.42, 9.65, 1.916], [0.803, 9.973, 4.511], [1.88, 5.024, 8.434], [2.958, 5.986, 5.424], [0.1, 2.039, 9.662], [9.626, 7.686, 10.957], [5.981, 2.192, 8.298], [3.787, 1.737, 9.141], [1.302, 1.62, 1.757], [4.751, 4.219, 3.213], [5.322, 5.811, 10.318], [0.931, 3.586, 0.357], [6.385, 7.095, 2.904], [5.648, 0.695, 4.304], [9.041, 8.834, 2.707], [0.965, 11.805, 10.573], [8.508, 0.249, 6.554], [6.619, 4.681, 4.733], [3.327, 0.13, 10.768], [2.133, 3.329, 10.022], [11.54, 0.172, 5.121], [1.846, 7.611, 0.499], [6.869, 1.847, 6.038], [9.847, 9.537, 5.678], [11.772, 7.219, 5.801], [0.231, 11.476, 0.913], [0.063, 7.335, 10.725], [8.394, 5.097, 2.184], [8.181, 2.199, 9.328], [11.56, 5.752, 8.831]]}}, "structure_relaxed_by_dft": {"cubic_cell_side_angstrom": 11.822, "positions_angstrom": {"C": [[6.773, 11.004, 3.841], [1.109, 3.538, 4.934], [8.981, 10.639, 2.221], [9.067, 9.225, 7.432], [9.682, 11.369, 5.248], [7.33, 8.444, 1.869], [7.626, 5.93, 3.622], [10.765, 6.087, 4.582], [8.812, 6.876, 9.51], [5.565, 8.133, 4.203], [7.813, 3.376, 5.38], [8.649, 8.596, 4.527], [8.416, 6.212, 6.567], [11.491, 8.896, 5.397], [8.299, 3.996, 8.609], [5.005, 5.851, 2.028], [11.192, 7.096, 7.599]], "O": [[7.523, 5.321, 0.811], [10.424, 4.036, 6.502], [1.559, 6.796, 5.779], [8.27, 3.529, 2.511], [10.413, 7.945, 2.353], [8.653, 1.319, 3.417], [10.362, 3.241, 4.013], [9.946, 5.477, 1.897]], "Si": [[9.724, 11.528, 0.737], [6.532, 2.183, 0.45], [2.32, 4.503, 3.775], [8.618, 11.565, 3.756], [6.985, 7.484, 9.894], [8.83, 1.934, 11.763], [0.523, 8.194, 8.647], [2.665, 7.334, 8.485], [2.987, 10.003, 5.29], [7.353, 10.01, 7.101], [11.168, 4.258, 5.02], [7.043, 10.395, 2.014], [3.513, 0.841, 1.281], [3.712, 7.757, 10.511], [7.791, 8.349, 0.079], [5.251, 2.055, 2.388], [3.994, 8.885, 3.44], [8.861, 6.722, 4.822], [9.335, 7.384, 7.777], [11.012, 6.431, 2.744], [3.32, 6.908, 2.054], [6.48, 11.438, 11.724], [0.23, 10.463, 8.846], [6.502, 5.948, 6.672], [3.736, 10.289, 1.554], [9.503, 5.031, 9.622], [8.54, 10.389, 10.904], [6.893, 9.364, 4.825], [0.412, 0.51, 7.356], [4.875, 7.305, 5.762], [2.292, 3.789, 6.439], [1.33, 5.529, 1.957], [4.705, 10.021, 10.878], [1.166, 1.752, 4.185], [6.37, 4.512, 8.547], [8.796, 2.836, 3.885], [10.551, 3.455, 11.212], [3.285, 0.531, 5.087], [2.647, 1.538, 7.14], [9.712, 10.341, 8.852], [5.905, 4.979, 0.541], [9.836, 0.846, 8.352], [8.803, 4.336, 6.782], [3.961, 8.839, 7.207], [5.767, 9.41, 8.717], [1.421, 9.756, 1.913], [0.788, 9.943, 4.527], [1.892, 5.012, 8.41], [2.946, 5.956, 5.416], [0.113, 2.037, 9.709], [9.726, 7.576, 10.989], [5.975, 2.203, 8.321], [3.792, 1.742, 9.175], [1.336, 1.678, 1.778], [4.71, 4.247, 3.221], [5.353, 5.882, 10.302], [0.965, 3.665, 0.396], [6.359, 7.097, 2.86], [5.625, 0.699, 4.312], [9.05, 8.833, 2.713], [0.991, 11.784, 10.588], [8.481, 0.246, 6.56], [6.595, 4.696, 4.708], [3.349, 0.132, 10.782], [2.14, 3.337, 10.016], [11.516, 0.132, 5.113], [2.011, 7.98, 0.34], [6.856, 1.845, 6.038], [9.837, 9.518, 5.677], [11.772, 7.195, 5.808], [0.231, 11.57, 0.932], [0.165, 7.18, 10.784], [8.389, 5.101, 2.178], [8.182, 2.201, 9.365], [11.565, 5.705, 8.805]]}}, "run_times": ["melt and quenches on learned NEPs in LAMMPS, and an anneal on PET-MAD-S 1.6, 6 runs (100 atoms): 2,476 to 4,630 s each on 4 vCPUs (AMD EPYC, Intel Xeon).", "r²SCAN+rVV10 relaxation in VASP, 6 runs (100 atoms): 563 to 1,652 s each on 16 vCPUs (AMD EPYC, Intel Xeon).", "r²SCAN response to a field in VASP (100 atoms): 3,682 s on 16 vCPUs (AMD EPYC).", "r²SCAN+rVV10 force constants in VASP (100 atoms): 1,286 s on 16 vCPUs (AMD EPYC).", "r²SCAN+rVV10 elastic constants in VASP, 6 runs (100 atoms): 748 to 1,515 s each on 16 vCPUs (AMD EPYC, Intel Xeon).", "HSE06 levels in VASP, 4 runs (100 atoms): 92 to 133 s each on 16 vCPUs (AMD EPYC, Intel Xeon).", "r²SCAN optical spectrum in VASP, 4 runs (100 atoms): 432 to 714 s each on 16 vCPUs (AMD EPYC, Intel Xeon).", "r²SCAN response to a field in VASP, with no result, 3 runs: 78 to 145 s each on 16 vCPUs (AMD EPYC)."]}